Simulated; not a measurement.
{"material": "amorphous B₀.₇Sr₀.₃O₁.₃₅ on 4H-SiC", "family": "amorphous insulators on GaN and silicon carbide", "design": {"channel": "4H-SiC", "host": "B", "guest": "Sr", "share": 0.3, "nitrogen": 0}, "what": "band alignment of amorphous B₀.₇Sr₀.₃O₁.₃₅ on 4H-SiC(0001)", "method": "The line-up is the mean of 10 stacks in r²SCAN, and the insulator's edges are the median of 6 vibrating cells in dielectric-dependent PBE0. All were quenched with the learned potential PET-MAD. The channel's edges are HSE06's, with spin–orbit coupling. The code is our DFT code, but for the channel's lattice and spin–orbit shift and the permittivity, which are VASP's. The interfaces are abrupt, with no interlayer. A stack has a gap if r²SCAN gives it over 0.3 eV at its one k-point. The others are averaged in, and the barriers are unsound if they are the majority. The optical permittivity is from r²SCAN in VASP.", "check_against_measurements": {"summary": "Barriers for holes were compared with 18 photoemission values from three groups, mostly of simple oxides on GaN. A change of insulator within one group's values was 0.63 eV off, against 1.03 eV for predicting no change, but among the metal oxides alone it was hardly better than predicting no change. Barriers for electrons failed the same check (1.6 eV off, no better than no change), and oxynitrides, the interface's own dipole and the other properties are unchecked.", "properties": {"barrier for holes": {"bar": "missed, with an error in a change of 0.63 eV, where 0.5 was allowed and predicting no change gives 1.03", "least_change_taken_as_resolved": "0.65 eV"}}, "failed": {"barrier for electrons": "an error in a change of 1.63 eV, against a bar of 0.50 and 1.60 for predicting no change"}}, "known_limit": "Against 12 measured cases on GaN and SiC, ten of this method's conduction edges were within about 0.8 eV, as often high as low. MgO's was about 3 eV too low, and that of an oxide of Al and Ti 1.5 eV too high. So a change in the barrier for electrons between insulators was no better than predicting none.", "caveats": ["By our own rule, a cell is partly crystallised if its cations' strongest Bragg peak is over half a perfect crystal's. Glassy ones have 0.15 to 0.4 of it, and some lie between.", "The hybrid's gaps of these glasses can miss those of real films by about 2 eV either way. Silica's is 9.9 eV against a measured 8.9 (Afanas'ev and Stesmans, 2000), and MgO's barriers on GaN are 2.3 eV for holes and 0.1 for electrons, against a measured 1.2 and 2.8 (Supardan and colleagues, 2019)."], "percent_of_stacks_with_a_gap": 100.0, "channel_gap_ev": 3.137, "values": {"electron_barrier_ev": 1.613, "hole_barrier_ev": 3.179, "insulator_gap_ev": 7.928, "density_g_cm3": 2.665, "optical_permittivity": 2.302}, "standard_errors_of_sampling": {"electron_barrier_ev": 0.189, "hole_barrier_ev": 0.189, "insulator_gap_ev": 0.134, "density_g_cm3": 0.032, "optical_permittivity": 0.015}, "partly_crystallised_but_counted_with_the_rest": {"stacks": "0 of 10", "cells_of_the_glass": "0 of 6"}, "definitions": "The barrier for holes is the channel's valence edge less the insulator's, and that for electrons is the insulator's conduction edge less the channel's. By our own rule, the glass's valence edge passes over one filled level for every 20 anions, which in oxides usually puts it 0.2 to 0.7 eV under the highest, and with nitrogen can put it further. Its conduction edge passes over up to as many empty levels that are spread over fewer than ten atoms.", "run_times": ["r²SCAN and HSE06 on the channel's crystal in our DFT code (8 atoms): 8 s on 16 vCPUs (Intel Xeon).", "melt, quench and vibrations of the glass with PET-MAD, 6 runs (122 atoms): 3,415 to 3,608 s each on 4 vCPUs (AMD EPYC).", "r²SCAN relaxation of the glass in our DFT code, 6 runs (122 atoms): 306 to 1,105 s each on 16 vCPUs (AMD EPYC, Intel Xeon).", "levels of the glass in our DFT code, once with HSE06 and twice with dielectric-dependent PBE0, 6 runs (122 atoms): 267 to 363 s each on 16 vCPUs (AMD EPYC).", "melt and quench of the insulator on the channel with PET-MAD, 10 runs (295 atoms): 872 to 2,196 s each on 16 vCPUs (AMD EPYC, Intel Xeon).", "r²SCAN relaxation of the stack in our DFT code, 10 runs (391 atoms): 268 to 475 s each on 16 vCPUs (AMD EPYC, Intel Xeon)."]}